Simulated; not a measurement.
{"formula": "YPdSb", "space_group": "F-43m", "property": "point defect", "of": {"defect": "Sn on Sb's site"}, "method": {"name": "HSE06 supercell at one k-point, with the atoms held where r²SCAN left them after a search in PBEsol, and corrected for its size", "program": "VASP 6.6.1, with our DFT code for the band gap and the permittivities, and pydefect 0.10.1 for the correction"}, "notes": ["Charges from +1 to −1 were calculated, in a supercell of 48 atoms whose images lie 11.4 Å apart. There, at one mean-value k-point, away from Γ, VASP relaxed eight defect structures with PBEsol, and then, with r²SCAN, the best at each charge that the defect held. A relaxation stops, often at its first step in the second functional, once it is predicted to gain under 4 meV more in the first or 8 meV in the second, and that gain is counted. One that runs out of steps may have up to 50 meV left. The size correction (after Kumagai and Oba) uses a static permittivity of 18.0.", "This method can miss carriers that trap themselves on low-spin Co in its oxides, so it may miss one on Pd here, and a shallow level may in truth be deep.", "Only the nearest neighbours are listed, so longer bonds may be left out.", "A shallow level's depth isn't the hybrid's own, since the model takes its mass and permittivity from the study in r²SCAN."], "caution": "Some of these results are doubtful; see the notes after them.", "values": {"host_band_gap_eV": 0.43, "stable_charges": [0, -1], "transition_levels": [{"charges": "0/-1", "above_valence_band_eV": 0.01, "below_conduction_band_eV": 0.42, "kind": "shallow acceptor"}]}, "structure": {"cell": {"a": 6.575}, "sites": [["Y", "4a", 0, 0, 0], ["Pd", "4c", 0.25, 0.25, 0.25], ["Sb", "4b", 0.5, 0.5, 0.5]], "relaxed_in": "r²SCAN", "starting_structure": "a calculated one from the Materials Project"}, "ground_state": {"method": "r²SCAN", "program": "our DFT code", "energy_above_hull_meV_per_atom": 0, "magnetic_order": "none"}, "notes_on_the_results": {"notes": ["VASP then ran HSE06 on two of the defect's structures and on the perfect cell, with the atoms held. Those are the states that were stable in r²SCAN or might become so, and the hybrid hasn't tested any other charge. The valence-band top is the perfect cell's highest level, moved by r²SCAN's step from its k-point to the true top, and the gap of 0.4 eV is HSE06's by our DFT code. These values leave out spin–orbit coupling, which narrows the ground state's gap by 0.08 eV.", "As the Fermi level rises through the gap, the defect's charge goes from 0 to −1. (0/−1) is shallow: no deeper state of its hole was found, and a hydrogen-like model with a calculated band mass of 0.33 free-electron masses binds it by roughly 0.014 eV. No positive state was found to be stable in the gap.", "Counting from the valence-band top, the study from r²SCAN's energies, in the same gap, has (0/−1) shallow, about 0.014 eV from the valence-band top by a hydrogen-like model.", "At a charge of −1, it has 4 Pd at 2.86 Å and 6 Y at 3.26 Å, where Sb had 4 Pd at 2.85 Å and 6 Y at 3.29 Å.", "In HSE06 some of the charge is in a band at a charge of 0, so that state is left out.", "These further numbers aren't settled. A state at a charge of 0 isn't counted, since some of the charge is in a band. If it is counted, then by HSE06's own states, at 0 and −1, (0/−1) lies 0.32 eV inside the valence band. The energy of so spread a hole depends on the cell. At its one k-point, the perfect crystal's highest filled level lies 0.61 eV below the valence-band top, and the hole gains up to 0.12 eV by exchange with itself.", "The remaining notes are on the crystal's structure and ground state.", "Without spin–orbit coupling, a narrow gap in r²SCAN of a compound of Sb, Te, Hg or Tl can be too wide as well as too narrow."], "on_the_method": {"known_error": "Only two deep acceptors' levels were checked, which were 0.06 and 0.13 eV deeper than measured."}}, "run_times": {"this_property": ["Our DFT code, r²SCAN single point (3 atoms, 5×5×5 k-mesh): 2 s on 4 vCPUs (AMD EPYC 9R45).", "Our DFT code, HSE06 single point with band energies (3 atoms, 6×6×6 k-mesh, bands at 1 k-point): 12 s on 16 vCPUs (AMD EPYC).", "Our DFT code, r²SCAN single point with band energies (3 atoms, 7×7×7 k-mesh, bands at 4 k-points): 3 s on 4 vCPUs (AMD EPYC).", "Our DFT code, r²SCAN DFPT Γ-point phonons, permittivity and Born charges with their ground state (3 atoms, 7×7×7 k-mesh, further k-points of its own for the field's response): 26 s on 4 vCPUs (AMD EPYC).", "pydefect, finite-size charge corrections, 8 runs: 2 s each on 4 vCPUs (Intel Xeon), summing to 16 s.", "Its runs, timed or not, include those on the perfect crystal, and the semilocal search for the defect's structures."]}}